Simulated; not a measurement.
{"material": "amorphous Mg₀.₇Al₀.₃O₁.₁₅ on 4H-SiC", "family": "amorphous insulators on GaN and silicon carbide", "design": {"channel": "4H-SiC", "host": "Mg", "guest": "Al", "share": 0.3, "nitrogen": 0}, "what": "band alignment of amorphous Mg₀.₇Al₀.₃O₁.₁₅ on 4H-SiC(0001)", "method": "The line-up is the mean of 10 stacks in r²SCAN, and the insulator's edges are the median of 6 vibrating cells in dielectric-dependent PBE0. All were quenched with the learned potential PET-MAD. The channel's edges are HSE06's, with spin–orbit coupling. The code is our DFT code, but for the channel's lattice and spin–orbit shift and the permittivity, which are VASP's. The interfaces are abrupt, with no interlayer. A stack has a gap if r²SCAN gives it over 0.3 eV at its one k-point. The others are averaged in, and the barriers are unsound if they are the majority. The optical permittivity is from r²SCAN in VASP.", "check_against_measurements": {"summary": "Barriers for holes were compared with 18 photoemission values from three groups, mostly of simple oxides on GaN. A change of insulator within one group's values was 0.63 eV off, against 1.03 eV for predicting no change, but among the metal oxides alone it was hardly better than predicting no change. Barriers for electrons failed the same check (1.6 eV off, no better than no change), and oxynitrides, the interface's own dipole and the other properties are unchecked.", "properties": {"barrier for holes": {"bar": "missed, with an error in a change of 0.63 eV, where 0.5 was allowed and predicting no change gives 1.03", "least_change_taken_as_resolved": "0.65 eV"}}, "failed": {"barrier for electrons": "an error in a change of 1.63 eV, against a bar of 0.50 and 1.60 for predicting no change"}}, "known_limit": "Against 12 measured cases on GaN and SiC, ten of this method's conduction edges were within about 0.8 eV, as often high as low. MgO's was about 3 eV too low, and that of an oxide of Al and Ti 1.5 eV too high. So a change in the barrier for electrons between insulators was no better than predicting none.", "caveats": ["By our own rule, a cell is partly crystallised if its cations' strongest Bragg peak is over half a perfect crystal's. Glassy ones have 0.15 to 0.4 of it, and some lie between.", "The hybrid's gaps of these glasses can miss those of real films by about 2 eV either way. Silica's is 9.9 eV against a measured 8.9 (Afanas'ev and Stesmans, 2000), and MgO's barriers on GaN are 2.3 eV for holes and 0.1 for electrons, against a measured 1.2 and 2.8 (Supardan and colleagues, 2019)."], "why_null": "On GaN, this method put the conduction edge about 3 eV too low for MgO, and 1.5 eV too high for an oxide of Al and Ti, so it gives no barrier for electrons for insulators like those.", "percent_of_stacks_with_a_gap": 100.0, "channel_gap_ev": 3.137, "values": {"electron_barrier_ev": null, "hole_barrier_ev": 2.785, "insulator_gap_ev": 6.147, "density_g_cm3": 2.891, "optical_permittivity": 2.761}, "standard_errors_of_sampling": {"electron_barrier_ev": null, "hole_barrier_ev": 0.139, "insulator_gap_ev": 0.128, "density_g_cm3": 0.02, "optical_permittivity": 0.011}, "partly_crystallised_but_counted_with_the_rest": {"stacks": "3 of 10", "cells_of_the_glass": "0 of 6"}, "definitions": "The barrier for holes is the channel's valence edge less the insulator's, and that for electrons is the insulator's conduction edge less the channel's. By our own rule, the glass's valence edge passes over one filled level for every 20 anions, which in oxides usually puts it 0.2 to 0.7 eV under the highest, and with nitrogen can put it further. Its conduction edge passes over up to as many empty levels that are spread over fewer than ten atoms.", "run_times": ["r²SCAN and HSE06 on the channel's crystal in our DFT code (8 atoms): 8 s on 16 vCPUs (Intel Xeon).", "melt, quench and vibrations of the glass with PET-MAD, 6 runs (129 atoms): 3,215 to 3,412 s each on 4 vCPUs (AMD EPYC).", "r²SCAN relaxation of the glass in our DFT code, 6 runs (129 atoms): 93 to 545 s each on 16 vCPUs (AMD EPYC, Intel Xeon).", "levels of the glass in our DFT code, once with HSE06 and twice with dielectric-dependent PBE0, 6 runs (129 atoms): 276 to 616 s each on 16 vCPUs (AMD EPYC, Intel Xeon).", "melt and quench of the insulator on the channel with PET-MAD, 10 runs (296 atoms): 680 to 1,750 s each on 16 vCPUs (AMD EPYC, Intel Xeon).", "r²SCAN relaxation of the stack in our DFT code, 10 runs (392 atoms): 143 to 506 s each on 16 vCPUs (AMD EPYC, Intel Xeon)."]}